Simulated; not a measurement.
{"material": "amorphous SiO₂/largely crystalline HfO₂ with an oxide layer of 75% Ag and 25% Mo", "family": "dipole layers between amorphous silica and largely crystalline hafnia", "design": {"dopant": "Mo", "codopant": "Ag", "share": 75}, "added_cations_1e14_per_cm2": {"Ag": 5.44, "Mo": 1.81}, "method": "Learned potentials made this structure. NEP89 quenched the two films, and PET-MAD relaxed them, and then, with every mass set to 25 u, melted the middle of the stack at 5000 K, held it at 3200 K for 4.5 ps, cooled it to 1400 K in 9 ps and then to 100 K, and relaxed it. r²SCAN at 500 eV (PAW, Γ point, dipole correction) then relaxed it for up to 12 steps, towards 0.12 eV/Å. Atoms tagged 0 stayed where the potentials put them, and those tagged 2 moved as one body. The undoped stacks' and crystalline oxides' values were calculated beforehand in the DFT code, with the same PAW files. A threshold shift is the vacuum step of a blank, which is the same stack with a layer of HfO₂, less this stack's.", "check_against_measurements": "This method missed its check: for six elements, differences between mean shifts were 0.32 V off, where 0.25 was allowed and predicting no change gives 0.44. That supports a large change's direction, and not its size. The other quantities are unchecked. No measured shift was compared for Ag. No measured shift was compared for Mo.", "limits": "There is no silicon channel, gate metal or fixed charge, and the layer was put at the interface by hand. The potentials have no explicit long-range electrostatics. PET-MAD's energies favour large dipoles more than r²SCAN's do, so it probably exaggerates differences between layers. The slab's free faces can set its gap. The melt's height is fixed by an assumed volume for each oxide, which the added thickness mostly repeats.", "note": "This is one small glass. Its step scatters from glass to glass by 0.6 to 1.2 V, depending on the layer, so only the mean of many is a prediction. A state's shares are as the DFT code divides it among the atoms, and another division would give other shares.", "zero_of_the_shifts": "The blank only adds HfO₂ to HfO₂, which should shift nothing, yet its vacuum step lies 0.26 ± 0.05 V from that of the stack with no layer, for an unknown cause. So the zero of these shifts is unsure by about that much, and those from the blank were mostly more negative than the measured ones.", "threshold_shift_of_all_cells_V": {"mean": -0.892, "standard_error": 0.084, "cells": 124, "mean_from_the_stack_with_no_layer": -0.617}, "r2SCAN": {"vacuum_step_hafnia_less_silica_eV": -1.193, "slab_gap_eV": 1.813, "highest_filled_state_shares": {"O": 0.41, "Si": 0.02, "Hf": 0.0, "Ag": 0.55, "Mo": 0.02}, "lowest_empty_state_shares": {"O": 0.3, "Si": 0.01, "Hf": 0.04, "Ag": 0.54, "Mo": 0.11}, "threshold_shift_V": -0.447, "largest_force_left_eV_per_angstrom": 0.086, "dopants": {"Ag": {"effective_coordination_number": 3.03, "oxygen_bond_angstrom": 2.28, "share_of_its_oxygens_on_Si": 0.44, "share_of_its_oxygens_on_Hf": 0.44}, "Mo": {"effective_coordination_number": 4.0, "oxygen_bond_angstrom": 1.787, "share_of_its_oxygens_on_Si": 0.12, "share_of_its_oxygens_on_Hf": 0.38}}, "Si_O_Si_bridges": 45, "oxygens_on_one_Si": 6, "O_O_bonds": 0}, "HSE06_on_that_structure": {"vacuum_step_hafnia_less_silica_eV": -1.299, "slab_gap_eV": 2.88}, "structure_from_the_learned_potentials": {"cell_angstrom": [10.5, 10.5, 29.0], "elements": "O O Si O Si O Si O O O O Si O Si O O Si O O O O O O Si O O O O Si O O O Si Si Si O O Si O O Si O Si O O Si Si O O Si O Si Si O Si Si O O O O O O O O O O O Si O O Si Si O O Hf Hf O O O Hf Hf O O O O Hf Hf O Hf O Hf Hf O O O O O O O Hf Hf O O O O O O O O O Hf Hf O O O Hf Hf O O Hf O Hf O O O O Hf O Hf Hf O Hf Hf O O O O O Hf O Hf O O O Ag O O O O O Ag O Ag Ag O Mo Ag Mo O O Ag", "tags": "00001100111011010101000000110000100001011011001110101111010001100100101011122122111212212221211121221111211112211212122221222111222112221212122111111111111111111", "positions_angstrom": [[2.664, 7.051, 7.429], [5.564, 3.476, 7.9], [6.219, 0.589, 6.93], [2.446, 10.055, 8.84], [4.113, 4.267, 11.725], [6.874, 10.145, 10.452], [6.163, 3.412, 6.4], [1.375, 8.033, 5.396], [9.313, 9.798, 12.168], [6.679, 6.642, 10.045], [10.486, 7.41, 12.028], [8.824, 4.387, 7.218], [4.79, 5.745, 11.783], [5.871, 2.055, 11.99], [7.292, 1.156, 8.042], [0.884, 5.476, 10.449], [5.41, 6.345, 5.906], [4.072, 7.149, 9.739], [6.736, 7.254, 5.597], [0.161, 10.119, 9.976], [0.376, 8.959, 7.648], [8.032, 5.595, 7.898], [9.531, 3.603, 8.458], [0.558, 3.048, 8.48], [3.46, 4.846, 8.479], [6.916, 9.828, 6.196], [4.95, 3.229, 12.654], [6.47, 2.202, 10.459], [0.179, 8.973, 6.049], [4.008, 6.889, 5.212], [3.392, 2.081, 8.501], [5.607, 4.732, 5.583], [1.054, 4.077, 11.254], [7.649, 8.38, 6.388], [3.836, 6.4, 8.356], [9.908, 4.815, 6.077], [5.872, 1.86, 5.933], [10.034, 8.622, 13.03], [5.21, 6.528, 7.505], [1.308, 7.855, 9.797], [10.001, 0.422, 11.188], [7.77, 8.082, 7.998], [5.272, 6.962, 10.808], [9.268, 6.936, 9.797], [9.162, 8.438, 5.75], [3.307, 0.58, 7.878], [7.899, 6.802, 8.967], [5.361, 1.469, 15.062], [0.62, 1.188, 12.061], [0.934, 4.253, 5.972], [2.528, 4.175, 12.007], [4.21, 3.451, 8.764], [7.4, 1.066, 9.74], [4.935, 0.618, 11.882], [1.082, 9.248, 9.039], [5.996, 9.809, 11.8], [0.987, 2.714, 5.35], [4.406, 3.553, 10.327], [1.383, 4.032, 7.501], [1.86, 5.415, 5.339], [4.829, 0.07, 7.626], [1.122, 3.003, 9.994], [8.883, 1.294, 10.368], [2.594, 0.757, 6.423], [7.766, 3.491, 6.418], [6.524, 6.297, 15.54], [0.278, 0.039, 5.543], [2.464, 6.873, 5.809], [5.329, 8.358, 11.61], [0.528, 1.597, 7.732], [0.215, 6.915, 10.502], [1.073, 1.298, 6.202], [7.675, 10.16, 19.351], [10.381, 3.928, 12.298], [8.67, 5.279, 19.667], [2.482, 8.707, 23.367], [1.011, 8.71, 21.973], [2.092, 1.883, 17.945], [8.982, 8.718, 21.766], [2.483, 1.705, 23.366], [8.94, 8.596, 19.679], [10.11, 0.058, 20.088], [10.231, 6.884, 20.096], [1.336, 10.459, 23.788], [7.748, 7.046, 19.511], [2.482, 5.203, 23.364], [10.399, 3.457, 22.251], [4.783, 6.923, 20.177], [7.736, 5.209, 23.351], [3.78, 6.956, 23.737], [5.145, 6.958, 22.261], [3.461, 1.679, 19.647], [3.779, 10.456, 23.742], [4.818, 8.989, 17.992], [0.712, 10.389, 16.309], [2.056, 5.073, 18.104], [8.982, 1.708, 21.769], [4.795, 1.755, 18.101], [1.014, 5.206, 21.968], [5.143, 10.458, 22.264], [3.553, 5.27, 19.577], [2.436, 7.228, 19.287], [4.941, 0.038, 20.104], [10.036, 5.093, 18.143], [3.728, 8.712, 21.781], [9.119, 7.986, 14.209], [7.453, 4.873, 17.826], [2.358, 3.422, 19.982], [4.859, 3.406, 20.15], [6.258, 8.709, 21.968], [5.146, 3.457, 22.261], [0.894, 3.478, 18.594], [10.098, 3.436, 20.157], [6.26, 1.706, 21.974], [8.923, 7.326, 16.755], [10.401, 6.958, 22.25], [3.798, 8.674, 19.665], [9.033, 6.961, 23.719], [6.59, 10.456, 23.786], [7.735, 8.709, 23.353], [8.986, 5.21, 21.766], [10.42, 8.579, 15.783], [1.335, 3.458, 23.788], [9.031, 10.46, 23.729], [3.732, 1.704, 21.78], [2.429, 10.318, 19.434], [0.777, 0.207, 18.28], [1.192, 7.253, 16.32], [7.737, 1.707, 23.357], [10.397, 10.46, 22.254], [3.78, 3.453, 23.737], [6.082, 0.077, 18.187], [8.687, 1.723, 19.63], [6.26, 5.209, 21.967], [6.591, 3.461, 23.782], [1.338, 6.955, 23.782], [10.408, 8.766, 18.18], [9.03, 3.459, 23.722], [0.827, 6.724, 18.186], [3.732, 5.204, 21.78], [6.084, 3.433, 18.546], [1.014, 1.709, 21.972], [6.592, 6.96, 23.78], [8.365, 1.204, 15.041], [2.722, 0.856, 11.852], [7.059, 1.731, 12.986], [10.058, 1.85, 18.168], [7.287, 1.815, 18.119], [4.773, 4.914, 18.065], [6.717, 10.024, 16.284], [3.403, 1.6, 16.091], [8.862, 4.785, 15.29], [9.226, 2.592, 13.515], [5.085, 6.979, 17.172], [7.565, 3.534, 19.962], [6.796, 0.504, 14.73], [9.466, 5.646, 13.336], [7.983, 5.847, 16.337], [6.603, 9.73, 13.324], [0.775, 9.114, 13.943], [0.873, 0.973, 14.33]]}, "structure_after_r2SCAN": {"cell_angstrom": [10.5, 10.5, 29.0], "elements": "O O Si O Si O Si O O O O Si O Si O O Si O O O O O O Si O O O O Si O O O Si Si Si O O Si O O Si O Si O O Si Si O O Si O Si Si O Si Si O O O O O O O O O O O Si O O Si Si O O Hf Hf O O O Hf Hf O O O O Hf Hf O Hf O Hf Hf O O O O O O O Hf Hf O O O O O O O O O Hf Hf O O O Hf Hf O O Hf O Hf O O O O Hf O Hf Hf O Hf Hf O O O O O Hf O Hf O O O Ag O O O O O Ag O Ag Ag O Mo Ag Mo O O Ag", "tags": "00001100111011010101000000110000100001011011001110101111010001100100101011122122111212212221211121221111211112211212122221222111222112221212122111111111111111111", "positions_angstrom": [[2.664, 7.051, 7.429], [5.564, 3.476, 7.9], [6.219, 0.589, 6.93], [2.446, 10.055, 8.84], [4.186, 4.241, 11.722], [6.905, 10.135, 10.43], [6.163, 3.412, 6.4], [1.375, 8.033, 5.396], [9.33, 9.801, 12.203], [6.71, 6.649, 10.045], [10.466, 7.393, 11.978], [8.824, 4.387, 7.218], [4.843, 5.729, 11.774], [5.965, 2.031, 12.006], [7.292, 1.156, 8.042], [0.906, 5.438, 10.486], [5.41, 6.345, 5.906], [4.086, 7.138, 9.74], [6.736, 7.254, 5.597], [0.161, 10.01, 10.008], [0.376, 8.959, 7.648], [8.032, 5.595, 7.898], [9.531, 3.603, 8.458], [0.558, 3.048, 8.48], [3.46, 4.846, 8.479], [6.916, 9.828, 6.196], [5.051, 3.221, 12.646], [6.545, 2.198, 10.474], [0.179, 8.973, 6.049], [4.008, 6.889, 5.212], [3.392, 2.081, 8.501], [5.607, 4.732, 5.583], [1.111, 4.032, 11.272], [7.649, 8.38, 6.388], [3.836, 6.4, 8.356], [9.908, 4.815, 6.077], [5.872, 1.86, 5.933], [10.033, 8.577, 13.01], [5.21, 6.528, 7.505], [1.353, 7.797, 9.755], [10.038, 0.384, 11.189], [7.77, 8.082, 7.998], [5.296, 6.953, 10.799], [9.314, 6.9, 9.741], [9.162, 8.438, 5.75], [3.307, 0.58, 7.878], [7.918, 6.801, 8.96], [5.505, 1.401, 15.073], [0.681, 1.134, 12.042], [0.934, 4.253, 5.972], [2.599, 4.13, 11.997], [4.21, 3.451, 8.764], [7.442, 1.056, 9.734], [4.994, 0.616, 11.884], [1.102, 9.209, 9.036], [6.034, 9.792, 11.78], [0.987, 2.714, 5.35], [4.461, 3.539, 10.316], [1.383, 4.032, 7.501], [1.86, 5.415, 5.339], [4.829, 0.07, 7.626], [1.143, 2.992, 9.984], [8.941, 1.257, 10.339], [2.594, 0.757, 6.423], [7.766, 3.491, 6.418], [6.571, 5.965, 15.436], [0.278, 0.039, 5.543], [2.464, 6.873, 5.809], [5.337, 8.359, 11.579], [0.528, 1.597, 7.732], [0.244, 6.879, 10.474], [1.073, 1.298, 6.202], [7.733, 9.892, 19.284], [10.475, 3.856, 12.349], [8.733, 5.008, 19.586], [2.528, 8.44, 23.292], [1.058, 8.443, 21.899], [2.158, 1.616, 17.908], [9.028, 8.451, 21.691], [2.53, 1.438, 23.292], [8.988, 8.327, 19.605], [10.17, -0.225, 20.022], [10.292, 6.627, 20.009], [1.382, 10.191, 23.713], [7.808, 6.773, 19.442], [2.529, 4.936, 23.29], [10.446, 3.189, 22.176], [4.836, 6.653, 20.099], [7.782, 4.942, 23.276], [3.827, 6.689, 23.662], [5.192, 6.69, 22.186], [3.53, 1.416, 19.573], [3.826, 10.189, 23.667], [4.881, 8.722, 17.912], [0.822, 10.145, 16.272], [2.117, 4.819, 18.053], [9.029, 1.44, 21.694], [4.857, 1.476, 18.016], [1.061, 4.939, 21.893], [5.19, 10.19, 22.189], [3.621, 5.013, 19.492], [2.486, 6.995, 19.187], [5.006, -0.224, 20.03], [10.098, 4.825, 18.061], [3.774, 8.444, 21.706], [9.11, 7.917, 14.168], [7.513, 4.606, 17.732], [2.417, 3.157, 19.922], [4.923, 3.134, 20.069], [6.304, 8.441, 21.893], [5.193, 3.189, 22.186], [0.961, 3.214, 18.54], [10.153, 3.181, 20.085], [6.306, 1.438, 21.9], [8.954, 7.038, 16.631], [10.447, 6.69, 22.175], [3.861, 8.406, 19.588], [9.079, 6.694, 23.644], [6.636, 10.188, 23.711], [7.781, 8.442, 23.278], [9.032, 4.942, 21.691], [10.469, 8.362, 15.746], [1.382, 3.19, 23.713], [9.077, 10.193, 23.654], [3.778, 1.437, 21.706], [2.498, 10.049, 19.378], [0.849, -0.06, 18.24], [1.22, 6.997, 16.231], [7.784, 1.439, 23.282], [10.444, 10.193, 22.179], [3.826, 3.186, 23.662], [6.135, -0.184, 18.124], [8.746, 1.451, 19.558], [6.306, 4.942, 21.892], [6.637, 3.194, 23.707], [1.384, 6.688, 23.707], [10.432, 8.508, 18.076], [9.077, 3.192, 23.647], [0.884, 6.46, 18.101], [3.778, 4.936, 21.706], [6.15, 3.165, 18.468], [1.06, 1.441, 21.897], [6.638, 6.692, 23.706], [8.468, 1.05, 15.043], [2.777, 0.795, 11.871], [7.156, 1.666, 12.978], [10.125, 1.577, 18.118], [7.354, 1.547, 18.062], [4.831, 4.643, 17.988], [6.771, 9.832, 16.22], [3.446, 1.374, 15.984], [8.91, 4.463, 15.172], [9.363, 2.472, 13.566], [5.142, 6.719, 17.059], [7.621, 3.274, 19.885], [6.892, 0.387, 14.721], [9.58, 5.613, 13.354], [8.041, 5.542, 16.223], [6.656, 9.662, 13.288], [0.813, 8.978, 13.913], [0.992, 0.801, 14.33]]}, "run_times": ["melt and quench of 2 cells with the learned potential PET-MAD, 64 runs (161 atoms): 1,907 to 6,423 s each on 4 vCPUs (AMD EPYC, Intel Xeon).", "r²SCAN relaxation, 124 runs (161 atoms): 119 to 1,151 s each on 16 vCPUs (AMD EPYC, Intel Xeon).", "HSE06 single point, 4 runs (161 atoms): 482 to 932 s each on 16 vCPUs (AMD EPYC, Intel Xeon)."]}